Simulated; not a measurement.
{"formula": "TiCl3", "space_group": "C2/m", "property": "orbital make-up of the electronic states", "method": {"name": "r²SCAN+U+rVV10 (U = 1.4 eV on Ti), with Löwdin's projections of the states", "program": "our DFT code", "known_error": "In our tests on eleven compounds of Cr to Ni, VASP's U, which acts on other orbitals than our DFT code's, gave the d states 1 to 9 points more of the valence edge, in one made the lowest empty state another band's, and moved the d states' centre up by up to 0.4 eV and the anion's p down by up to 0.6 in the five where those were compared, while another choice of orbitals often changes a share by 10 to 60% of itself."}, "notes": ["Our DFT code projects the states on free atoms' orbitals, made orthogonal by Löwdin's method, and our own script averages over energy, so counts and shares are approximate.", "A shell's centre is the mean energy of the middle 80% of its filled states, over all its element's atoms, and its marks are the means around their 10% and 90% points. Its count includes its share of the bonds, so a formally empty shell has one too.", "Energies are from the valence-band top, and states are counted down to −17 eV. A shell may have gaps between its marks, so its centre is a mean and needn't be a level. Weight in a distant band can pull a mark far out, and the centre too.", "The U lowers the filled states of the shell that it acts on and raises the empty ones, so these figures depend on its size.", "The shares of the highest filled and the lowest empty state are means over any states that are degenerate with them. Those within 0.3 eV can differ, since a flatter band nearby can outweigh that state.", "The rest of the states lies in shells that aren't named, such as most elements' outer s, or in no orbital, as between the atoms. Most metals' empty p shells aren't projected on, so their neighbours' counts and shares take in part of that weight.", "The remaining notes are on the crystal's structure and ground state.", "In our tests on five chlorides and bromides, the gap in r²SCAN with a U was up to 1.5 eV too narrow.", "r²SCAN+U+rVV10 can choose the wrong magnetic order, or give one to a crystal that really has none.", "A U can give moments to a compound with one d electron that really has none, as it does the metal SrVO₃, and VO₂, whose ions really pair.", "With a U, an order of the d orbitals can distort a crystal far more than it really does."], "caution": "The crystal's structure or ground state is in some doubt; see the notes after the results.", "values": {"filled_shells": {"Ti 3d": {"electrons_per_atom": 2.4, "centre_eV": -2.57, "lower_mark_eV": null, "upper_mark_eV": -0.1}, "Cl 3p": {"electrons_per_atom": 5.4, "centre_eV": -3.25, "lower_mark_eV": -4.6, "upper_mark_eV": -2.0}}, "shares_within_0.3_eV_of_the_valence_band_top_percent": {"Ti 3d": 79, "Cl 3p": 19, "the rest": 1}, "shares_within_0.3_eV_of_the_conduction_band_bottom_percent": {"Ti 3d": 86, "Cl 3p": 12, "the rest": 2}, "shares_of_the_highest_filled_state_percent": {"Ti 3d": 79, "Cl 3p": 20, "the rest": 1}, "shares_of_the_lowest_empty_state_percent": {"Ti 3d": 85, "Cl 3p": 13, "the rest": 2}}, "structure": {"cell": {"a": 6.093, "b": 10.834, "c": 5.868, "beta": 90.01}, "sites": [["Ti", "4g", 0, 0.1607, 0], ["Cl", "4i", 0.153, 0, 0.7602], ["Cl", "8j", 0.1821, 0.3242, 0.7654]], "relaxed_in": "r²SCAN+U+rVV10 (U = 1.4 eV on Ti)", "starting_structure": "a calculated one from the Materials Project"}, "ground_state": {"method": "r²SCAN+U+rVV10", "program": "our DFT code", "energy_above_hull_meV_per_atom": 0, "magnetic_order": "antiferromagnetic"}, "notes_on_the_results": {"notes": ["Part of Ti 3d lies far down, among the s bands, which pull its lower mark down to −7.5 eV, so that isn't given as a value.", "The remaining notes are on the crystal's structure and ground state.", "The crystal's relaxation began in space group P-31m with 8 atoms in the primitive cell, and didn't keep that symmetry.", "The electrons with a U may settle in several states, and this is the lowest that a search found in this cell."]}, "run_times": {"this_property": ["Our DFT code, r²SCAN+U+rVV10 single point with density of states (16 atoms, 60 k-points, 450-point k-mesh for the density of states, spin-polarised): 47 s on 16 vCPUs (AMD EPYC)."]}}